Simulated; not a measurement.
{"formula": "Rb3NaF4", "space_group": "I4/mmm", "property": "band gap", "method": {"name": "HSE06, without phonons or spin–orbit coupling, but for the values that name the coupling", "program": "dft"}, "notes": ["Coordinates of k are in the reciprocal axes of the conventional cell."], "structure": {"cell": {"a": 5.451, "c": 10.881}, "sites": [["Rb", "2a", 0, 0, 0], ["Rb", "4d", 0, 0.5, 0.25], ["Na", "2b", 0, 0, 0.5], ["F", "4c", 0, 0.5, 0], ["F", "4e", 0, 0, 0.2912]], "relaxed_in": "r²SCAN", "starting_structure": "a calculated one from the Alexandria database"}, "values": {"band_gap_eV": 7.46, "gap_type": "indirect, but nearly direct", "valence_top_at": "zone-boundary point k = (0, 0, 1)", "conduction_bottom_at": "Γ", "least_direct_gap_eV": 7.48, "least_direct_gap_at": "Γ", "band_gap_with_spin_orbit_eV": 7.44}, "ground_state": {"method": "r²SCAN", "program": "dft", "energy_above_hull_meV_per_atom": 67, "band_gap_eV": 6.18, "magnetic_order": "none"}, "notes_on_the_results": {"notes": ["The gap with spin–orbit coupling is HSE06's, less the 0.02 eV that the coupling takes from the gap in r²SCAN on this structure."], "on_the_method": {"known_error": "In our tests on 19 halides to which it gave over 6 eV, HSE06 was 2 eV narrower than the measured gap on average."}}, "run_times": {"this_property": ["HSE06 single point with band energies (8 atoms, 32 k-points, bands at 3 k-points): 8 s on 16 vCPUs (Intel Xeon).", "r²SCAN+SOC single point with band energies (8 atoms, 75 k-points, with a search for the band edges over many further k-points): 8 s on 16 vCPUs (AMD EPYC).", "Together these used 4.3 vCPU-minutes.", "Of these, the runs added for a study of the band edges with spin–orbit coupling (methods run: r²SCAN+SOC) used 2.1 vCPU-minutes.", "A calculation may also rest on runs that weren't added for it."]}}